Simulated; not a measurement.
{"formula": "Zr2InSb2", "space_group": "P4/mbm", "property": "relaxed structure and formation energy", "method": {"name": "r²SCAN", "program": "dft", "known_error": "On compounds other than oxides and halides in our tests, it missed measured formation enthalpies by 0.06 eV per atom and volumes by 1.6% on average. Its competing phases and elements may have used any of our builds. Put on one zero, their energies agreed within 0.13 meV per atom in nine of ten, but about one magnetic run in fifty ended in another state."}, "notes": ["A learned potential took the relaxation's first steps, and DFT finished it. No distortion of lower symmetry was looked for, except any that an order of spins or orbitals brings, so the crystal may be unstable against one.", "The values with spin–orbit coupling rest on a further run, with no atom moved. All the others leave it out.", "The hull is built from a list of measured and predicted phases of these elements, in the same method. Most of those were relaxed by a learned potential and then loosely by DFT, which in a few left the potential's cell as it was.", "In our tests the cohesive energies of 22 transition metals missed by 0.4 eV per atom on average, and a compound carries its elements' errors in proportion.", "The states at the Fermi level are averaged over about 0.1 eV.", "The formation energy is relative to ω-Zr (lower in r²SCAN than its usual form), tetragonal In and rhombohedral Sb.", "Our list of phases has no other structure of this formula, so none was compared."], "caution": "Some of these results are doubtful; see the notes after them.", "structure": {"cell": {"a": 7.879, "c": 3.863}, "sites": [["Zr", "4g", 0.1469, 0.6469, 0], ["In", "2a", 0, 0, 0], ["Sb", "4h", 0.3498, 0.8498, 0.5]], "relaxed_in": "r²SCAN", "before_relaxation": {"source": "a calculated one from the Alexandria database", "space_group": "P4/mbm", "cell": {"a": 7.92, "c": 3.856}, "sites": [["Zr", "4g", 0.1469, 0.6469, 0], ["In", "2a", 0, 0, 0], ["Sb", "4h", 0.3503, 0.8503, 0.5]]}}, "values": {"formation_energy_eV_per_atom": -0.558, "energy_above_hull_meV_per_atom": 105, "cohesive_energy_eV_per_atom": 4.33, "band_gap_eV": 0.0, "states_at_fermi_level_per_eV_per_atom": 0.51, "unenhanced_sommerfeld_coefficient_mJ_per_K2_per_mol_of_atoms": 1.2, "density_g_per_cm3": 7.49, "volume_Å3_per_atom": 23.98, "magnetic_order": "none", "formation_energy_with_spin_orbit_eV_per_atom": -0.56, "band_gap_with_spin_orbit_eV": 0.0, "states_at_fermi_level_with_spin_orbit_per_eV_per_atom": 0.52, "dimensions_of_bonding": 3, "is_polar": false, "nearest_neighbours_Å": {"Zr–Sb": 2.97, "Zr–In": 3.01}, "neighbours": {"Zr": "6 Sb (2 at 2.97 and 4 at 3.03 Å), 2 In at 3.01 Å and 1 Zr at 3.27 Å", "In": "4 Zr at 3.01 Å and 8 Sb at 3.57 Å", "Sb": "6 Zr (2 at 2.97 and 4 at 3.03 Å), 1 Sb at 3.35 Å and 4 In at 3.57 Å"}, "shortest_distances_of_other_pairs_Å": {"In–In": 3.86}, "lowest_mixture_of_other_formulas": [{"formula": "ZrSb", "space_group": "Cmcm", "share_of_atoms": 0.743, "formation_energy_eV_per_atom": -0.814, "structure_is_from": "the Materials Project"}, {"formula": "ZrIn6", "space_group": "P6_3/mmc", "share_of_atoms": 0.2, "formation_energy_eV_per_atom": -0.219, "structure_is_from": "our own calculations"}, {"formula": "InSb", "space_group": "F-43m", "share_of_atoms": 0.057, "formation_energy_eV_per_atom": -0.249, "structure_is_from": "the Materials Project"}], "energy_above_that_mixture_meV_per_atom": 105}, "notes_on_the_results": {"notes": ["In a separate calculation of its elastic constants at 0 K, a strain lowered the structure's energy, so it came out mechanically unstable. These values are for it undistorted.", "No lower state came from starting with parallel or opposed spins."]}, "run_times": {"relaxation_and_ground_state": ["The learned potential PET-MAD, first guess at the structure, which DFT may not use (10 atoms): 10 s on 4 vCPUs (Intel Xeon).", "r²SCAN single point, 9 runs (10 atoms): from 9 s (192 k-points, light settings) to 55 s (160 k-points, spin-polarised, light settings) on 4 vCPUs (Intel Xeon), summing to 3.9 min.", "r²SCAN single point, 3 runs (20 atoms, 96 k-points, spin-polarised, light settings): 6 to 27 s each on 16 vCPUs, summing to 47 s.", "r²SCAN relaxation (10 atoms, 160 k-points, 5 steps): 16 s on 16 vCPUs (Intel Xeon).", "r²SCAN single point with band energies (10 atoms, 180 k-points, bands at 118 k-points): 14 s on 16 vCPUs (Intel Xeon).", "r²SCAN single point with density of states (10 atoms, 108 k-points, 864-point k-mesh for the density of states): 29 s on 4 vCPUs (Intel Xeon).", "r²SCAN+SOC single point with density of states (10 atoms, 108 k-points, 864-point k-mesh for the density of states): 35 s on 16 vCPUs (Intel Xeon).", "Together these used 48 vCPU-minutes."]}}